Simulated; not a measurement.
{"formula": "BaLaON", "space_group": "Pca2_1", "property": "refractive index and optical absorption", "method": {"name": "r²SCAN by independent particles, moved to HSE06's gap, without excitons, local fields, phonons or spin–orbit coupling", "program": "dft", "known_error": "In our tests on 54 crystals with direct gaps over 1.2 eV, it missed the refractive index measured below the gap by 3% on average, while Abbe numbers were about a quarter too high, and absorption near the edge was often only half the measured."}, "notes": ["r²SCAN misplaces the f levels of La, so the transitions from or to them are unreliable.", "The onsets share the error of HSE06's gap. In our tests on 150 semiconductors to which it gave 1 to 4 eV, HSE06 missed the measured gap by 0.3 eV on average, and was up to about 1 eV too narrow in ionic ones.", "The remaining notes are on the crystal's structure and ground state.", "The gap in r²SCAN is typically 20 to 30% too narrow, by our tests."], "structure": {"cell": {"a": 7.524, "b": 8.709, "c": 5.713}, "sites": [["Ba", "4a", 0.084, 0.1315, 0], ["La", "4a", 0.0858, 0.6177, -0.0078], ["O", "4a", 0.068, 0.1403, 0.5288], ["N", "4a", 0.095, 0.6073, 0.5669]], "relaxed_in": "r²SCAN", "starting_structure": "a calculated one from the Open Quantum Materials Database"}, "values": {"refractive_index_at_long_wavelengths": 2.19, "electronic_permittivity": 4.79, "refractive_index_at_589_nm": 2.32, "refractive_index_at_589_nm_by_polarisation": {"along a": 2.35, "along b": 2.35, "along c": 2.27}, "birefringence_at_long_wavelengths": 0.054, "birefringence_at_589_nm": 0.071, "abbe_number": null, "onset_of_direct_absorption_at_1_per_μm_eV": 2.76, "onset_above_band_gap_eV": 0.65, "onset_of_direct_absorption_at_10_per_μm_eV": 3.43, "direct_absorption_at_589_nm_per_μm": 0, "efficiency_of_an_ideal_solar_cell_0.5_μm_thick_by_direct_absorption_percent": 7.0}, "ground_state": {"method": "r²SCAN", "program": "dft", "energy_above_hull_meV_per_atom": 52, "magnetic_order": "none"}, "notes_on_the_results": {"notes": ["Every transition is moved up by 0.72 eV, which makes the least direct gap 2.20 eV, as in HSE06. The band gap in HSE06 is 2.11 eV, and without phonons nothing is absorbed between the two.", "The transition across r²SCAN's least direct gap, at Γ, is forbidden or nearly so: its Kane energy 2|p|²/m is under 0.01 eV. The first transition at that point whose mean Kane energy is 1 eV or more lies 2.52 eV higher.", "Direct absorption that is under 1 per μm, but can still matter in a thick piece, begins at the least direct gap of 2.20 eV.", "Some polarisation reaches 1 per μm at 2.64 eV, and at 2.91 eV all of them do, a spread of 0.27 eV. By axis, it is first reached at 2.91 eV along a, 2.64 eV along b and 2.85 eV along c.", "Up to 9 eV, the mean ε₂, smoothed, has a peak of 5.5 at 5.6 eV.", "The mean index rises by 0.1373 from 656 to 486 nm, for an Abbe number of 9.6, which doesn't count, since the crystal absorbs at or near those wavelengths.", "Sunlight (AM1.5G) offers 12.2 mA/cm² above the band gap of 2.11 eV, of which a film 500 nm thick on a mirror, with no reflection at its front, absorbs 4.3 by direct transitions. With only the radiative loss of a perfect absorber with that gap, a film's efficiency would be 7.0%."]}, "run_times": {"this_property": ["HSE06 single point with band energies (16 atoms, 54 k-points, bands at 3 k-points): 54 s on 16 vCPUs (AMD EPYC).", "r²SCAN single point with independent-particle optics, 2 runs (16 atoms, 48 k-points): 48 s (1 k-point for the optics, 92 empty bands) and 14 min (138 empty bands) on 4 vCPUs (AMD EPYC).", "Together these used 74 vCPU-minutes."]}}